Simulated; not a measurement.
{"formula": "NaB15", "space_group": "Imma", "property": "relaxed structure and ground state", "method": {"name": "B3LYP", "program": "dft", "in_general": "The crystal is relaxed with density functional theory in a plane-wave PAW code, using B3LYP, a hybrid functional that was fitted to molecules, with a fifth of exact exchange, with spin. DFT starts from a learned potential's guess (PET-MAD or PET-OMat) where that lies near the starting structure, and from the starting structure too where the guess goes far. A few collinear magnetic orders are tried wherever a moment survives, and the relaxation keeps the starting symmetry unless such an order lowers it. All this is at 0 K, for perfectly ordered crystals, without zero-point energy, spin–orbit coupling, a Hubbard U or long-range dispersion forces. Here r²SCAN relaxes each crystal first and searches its magnetic orders. B3LYP then relaxes it again on a coarser k-mesh, and its energy is corrected to the usual mesh by the change that r²SCAN shows between the two. In HSE06, where we tested it, that leaves an error of about 2 meV per atom in an insulator, and up to 20 in a metal. Where both functionals give a crystal no moments and a gap of over 0.15 eV, and r²SCAN shows that the coarser mesh displaces its structure, that is corrected in the same way."}, "values": {"volume_Å3_per_atom": 7.94, "density_g_per_cm3": 2.42, "formation_energy_eV_per_atom": -0.096, "band_gap_eV": 1.15, "least_direct_gap_eV": 1.18, "magnetic_order": "none"}, "structure": {"cell": {"a": 5.847, "b": 10.262, "c": 8.464}, "sites": [["Na", "4e", 0, 0.25, 0.1641], ["B", "4e", 0, 0.25, 0.7593], ["B", "8h", 0, 0.1042, 0.6488], ["B", "8h", 0, 0.1448, 0.8996], ["B", "8h", 0, 0.1646, 0.4506], ["B", "16j", 0.1602, 0.0453, 0.3342], ["B", "16j", 0.2465, 0.0817, 0.5344]], "relaxed_in": "B3LYP", "starting_structure": "a calculated one from the Materials Project", "before_relaxation": {"space_group": "Imma", "cell": {"a": 5.837, "b": 10.263, "c": 8.427}, "sites": [["Na", "4e", 0, 0.25, 0.1617], ["B", "4e", 0, 0.25, 0.7557], ["B", "8h", 0, 0.1026, 0.6514], ["B", "8h", 0, 0.1452, 0.8965], ["B", "8h", 0, 0.1648, 0.4522], ["B", "16j", 0.1605, 0.0471, 0.3343], ["B", "16j", 0.2473, 0.0815, 0.5357]]}}, "notes_on_the_results": {"notes": ["Relaxed NaB₁₅: space group Imma, 32 atoms in the primitive cell, 7.94 Å³ per atom, 2.42 g/cm³", "Neighbours: Na has 16 B at 2.49 to 2.89 Å [4 more B at 3.20 Å]. B1 has 4 B (2 at 1.60 and 2 at 1.76 Å). B2 has 6 B at 1.75 to 1.80 Å. B3 has 3 B (1 at 1.60 and 2 at 1.71 Å) and 1 Na at 2.49 Å. B4 has 6 B at 1.75 to 1.83 Å and 1 Na at 2.58 Å. B5 has 6 B at 1.77 to 1.87 Å and 2 Na at 2.71 and 2.89 Å. B6 has 6 B at 1.71 to 1.82 Å and 1 Na at 2.83 Å. The shortest Na–Na distance is 3.27 Å.", "Formation energy: −0.096 eV per atom, from bcc Na (space group Im-3m) and α-rhombohedral B (space group R-3m).", "Magnetism: no moments.", "r²SCAN had relaxed the crystal to 7.89 Å³ per atom.", "Band gap (B3LYP): 1.15 eV, indirect, from a point near k = (0, 1, 0.11) to a point near k = (0.06, 1, 0.03). At their nearest, the two edges' k-points lie 0.09 Å⁻¹ apart. The least direct gap is 1.18 eV, at a point near k = (0.06, 1, 0.03). Here k is in the reciprocal axes of the conventional cell. On this structure r²SCAN has no gap."]}, "run_times": {"this_calculation": ["The learned potential PET-MAD, first guess at the structure, which DFT may not use (32 atoms): 14 s on 4 vCPUs (Intel Xeon).", "r²SCAN single point, 4 runs (32 atoms, 45 k-points): from 5 s (light settings) to 14 s on 4 vCPUs, summing to 39 s.", "r²SCAN single point, 3 runs (32 atoms): from 5 s (192 k-points) to 24 s (360 k-points) on 16 vCPUs, summing to 38 s.", "r²SCAN relaxation (32 atoms, 75 k-points, 8 steps): 5 s on 16 vCPUs (AMD EPYC).", "B3LYP relaxation (32 atoms, 45 k-points, 9 steps): 87 s on 16 vCPUs (Intel Xeon).", "r²SCAN single point with band energies, 4 runs (32 atoms, 192 k-points): from 9 s (bands at 11 k-points) to 34 s (bands at 515 k-points) on 16 vCPUs, summing to 72 s.", "B3LYP single point (32 atoms, 75 k-points): 26 s on 16 vCPUs (Intel Xeon).", "B3LYP single point with band energies (32 atoms, 75 k-points, bands at 2 k-points): 84 s on 16 vCPUs (Intel Xeon).", "Together these used 87 vCPU-minutes."]}}